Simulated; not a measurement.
{"formula": "Au", "space_group": "Im-3m", "property": "surface energy and work function", "of": {"face": "(1 0 0)", "termination": "Au, with Au at 1.64 Å beneath it as cut"}, "method": {"name": "r²SCAN on a slab", "program": "dft", "known_error": "In our r²SCAN tests, work functions were 0.2 eV too low on average and up to 0.7 (37 faces of 16 crystals), and five elements' mean surface energies within 21% of measurement; compounds' are untested."}, "notes": ["The surface stress is rough: in our test on one face of a metal, it went from 0.8 to 1.9 N/m with the mesh and the thickness.", "The cut breaks 55.8 Au–Au (2.84 to 3.28 Å) bonds per nm², for the two new faces together.", "The slab is bare and stoichiometric. A learned potential (PET-OMat) chose its cut and starting positions, from which r²SCAN relaxed it. A reconstruction may have been missed, and no other thickness was tried.", "The values leave out spin–orbit coupling."], "caution": "Some of these results are doubtful; see the notes after them.", "values": {"surface_energy_J_per_m2": 1.14, "work_function_eV": null, "tensile_surface_stress_averaged_over_directions_N_per_m": 0.5, "outer_atoms_move_out_from_slab_middle_A": {"Au": -0.06}}, "measured": ["Measured on Au (Fm-3m): mean surface energy 1.41 J/m² (at melting point, in vacuum, zero creep).", "Measured on Au (Fm-3m): mean surface energy 1.39 J/m² (at melting point).", "Measured on Au (fcc, Fm-3m): mean surface energy 1.4 J/m²."], "structure": {"cell": {"a": 3.278}, "sites": [["Au", "2a", 0, 0, 0]], "relaxed_in": "r²SCAN", "starting_structure": "a calculated one from the Materials Cloud three-dimensional crystals database, as copied in the data set Massive Atomic Diversity", "slab": {"atoms": 20, "thickness_A": 16.4, "surface_cell": {"a": 4.64, "b": 4.64, "gamma": 90.0}}}, "ground_state": {"method": "r²SCAN", "program": "dft", "energy_above_hull_meV_per_atom": 20, "magnetic_order": "none"}, "notes_on_the_results": {"notes": ["The slab holds its electrons so weakly that some spill across the vacuum. So its levels are unreliable, and aren't given as values.", "Relaxing doubles the face's cell.", "Another cut of this face gives 1.12 J/m².", "The remaining notes are on the crystal's structure and ground state.", "Another structure of this formula, one from the Materials Project in space group Fm-3m, lies 20 meV per atom below the crystal."]}, "run_times": {"this_property": ["The learned potential PET-OMat, first guess at the structure, which DFT may not use (1 atom): 8 s on 4 vCPUs (AMD EPYC).", "The learned potential PET-OMat, screening and relaxations of candidate slabs, 3 runs (at most 112 atoms): from 17 s (1 face) to 62 s (7 faces) on 16 vCPUs (AMD EPYC), summing to 1.7 min.", "r²SCAN relaxation in a fixed cell, 5 runs (cell with vacuum): from 7 s (7 atoms, 169 k-points, 3 steps) to 56 s (24 atoms, 52 k-points, 7 steps) on 16 vCPUs, summing to 2.0 min.", "r²SCAN single point, 5 runs: from 16 s (2 atoms, 5,880 k-points) to 43 s (24 atoms, 120 k-points, cell with vacuum) on 16 vCPUs (AMD EPYC), summing to 2.1 min.", "r²SCAN single point, 5 runs: from 19 s (1 atom, 11,200 k-points) to 43 s (1 atom, 11,760 k-points) on 4 vCPUs (AMD EPYC), summing to 2.4 min.", "Together these used 1.7 vCPU-hours.", "These runs were for 5 cuts of its faces together."]}}